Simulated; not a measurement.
{"formula": "GdPt2Si2", "space_group": "P4/nmm", "property": "electric field gradients and quadrupole couplings", "method": {"name": "r²SCAN", "program": "dft", "known_error": "These runs use the DFT code's usual PAW data, as the ground state did."}, "notes": ["The gradients are for atoms at rest. Vzz is the tensor's principal value of largest size. A coupling is the size of eQVzz/h, for the isotope's tabulated quadrupole moment Q (Stone, IAEA, INDC(NDS)-0833, 2021). A site's number counts its element's sites in the structure's order.", "Spin–orbit coupling is left out, which can move the gradients at and beside Gd and Pt. In our tests it moved some heavy elements' by next to nothing, and Bi's in Bi₂Se₃ by over half.", "The gradient at Gd is less sure than the known error says: in our tests on three metals, Gd's was 0.4 to 1.6 times the measured one.", "The gradients are those of the magnetic state, whose order, uneven filling of the orbitals or slight distortion can give a site a gradient or an asymmetry that the structure's symmetry forbids. Where it makes a site's atoms differ, the largest is given. An NQR line leaves out the hyperfine field of that order, which would split it.", "The remaining notes are on the crystal's structure and ground state.", "r²SCAN can choose the wrong magnetic order in a metal."], "caution": "Some of these results are doubtful; see the notes after them.", "structure": {"origin_choice": 2, "cell": {"a": 4.199, "c": 9.826}, "sites": [["Gd", "2c", 0.25, 0.25, 0.2543], ["Pt", "2a", 0.75, 0.25, 0], ["Pt", "2c", 0.25, 0.25, 0.6232], ["Si", "2b", 0.75, 0.25, 0.5], ["Si", "2c", 0.25, 0.25, 0.8672]], "relaxed_in": "r²SCAN", "starting_structure": "a measured one from the Crystallography Open Database"}, "values": {"sites": {"Gd": {"Vzz_1e21_V_per_m2": 4.84, "asymmetry": 0.01, "isotope": "155Gd", "quadrupole_coupling_size_MHz": 149, "highest_NQR_line_MHz": 74.3}, "Pt1": {"Vzz_1e21_V_per_m2": -7.22, "asymmetry": 0.03, "Vzz_axis": "along c"}, "Pt2": {"Vzz_1e21_V_per_m2": 1.4, "asymmetry": 0.43, "Vzz_axis": "along c (towards a neighbouring Si)"}, "Si1": {"Vzz_1e21_V_per_m2": -2.43, "asymmetry": 0.01}, "Si2": {"Vzz_1e21_V_per_m2": -0.63, "asymmetry": 0.04}}}, "ground_state": {"method": "r²SCAN", "program": "dft", "energy_above_hull_meV_per_atom": 0, "magnetic_order": "antiferromagnetic", "kind_of_order_is_decided_in_this_method": false}, "notes_on_the_results": {"notes": ["At Pt1, a coarser mesh of k-points changes the gradient by 7%.", "At Pt2, a coarser mesh of k-points changes the gradient by 19%.", "By Löwdin's projections in the DFT code, Pt1's d orbitals hold 8.98 electrons, and dxy + dx²−y² − (dxz + dyz)/2 − dz² is −0.01, with z along the axis of Vzz; Pt2's d orbitals hold 8.91 electrons, and dxy + dx²−y² − (dxz + dyz)/2 − dz² is −0.04, with z along the axis of Vzz. These counts move charge from anions to cations, so they compare only between sites with like neighbours, and to about 0.03 electron. A positive imbalance makes Vzz more positive, but uneven p orbitals, which aren't counted, often outweigh it.", "The gradient at Pt1 and Pt2 is what is left of large parts that cancel.", "At Gd, Si1 and Si2, a coarser mesh of k-points may change the gradient by up to a quarter, or by 0.04 × 10²¹ V/m² where it is small.", "We haven't compared a gradient at Pt1 and Pt2 with measurement, so the known error doesn't cover it.", "The remaining notes are on the crystal's structure and ground state.", "The magnetic order is undecided, since the lowest states are too close to rank with confidence."]}, "run_times": {"this_property": ["r²SCAN single point with electric field gradients (20 atoms, 576 k-points, spin-polarised): 4.2 min on 16 vCPUs (Intel Xeon).", "r²SCAN single point with electric field gradients on a coarser k-mesh as a check (20 atoms, 294 k-points, spin-polarised): 5.0 min on 4 vCPUs (Intel Xeon).", "r²SCAN single point (20 atoms, 288 k-points, spin-polarised): 69 s on 16 vCPUs (AMD EPYC).", "Together these used 1.8 vCPU-hours."]}}